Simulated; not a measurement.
{"formula": "YPdPt4", "space_group": "F-43m", "property": "relaxed structure and formation energy", "method": {"name": "r²SCAN", "program": "our DFT code", "known_error": "On alloys and other crystals with few anions or none in our tests, it missed measured formation enthalpies by 0.05 eV per atom and volumes by 1.5% on average. Its competing phases and elements may have used one too. Put on one zero, their energies agreed within 0.13 meV per atom in nine of ten, but about one magnetic run in fifty ended in another state."}, "notes": ["A learned potential took the relaxation's first steps, and DFT finished it. No distortion of lower symmetry was looked for, except any that an order of spins or orbitals brings, so the crystal may be unstable against one.", "The values with spin–orbit coupling rest on a further run, with no atom moved. All the others leave it out. In our tests on six compounds, our DFT code and VASP differed by 0.01 eV per atom on average in the coupling's effect on the formation energy.", "The hull is built from a list of measured and predicted phases of these elements, in the same method. Most of those were relaxed by a learned potential and then loosely by DFT, which in a few left the potential's cell as it was.", "In our tests the cohesive energies of 22 transition metals missed by 0.4 eV per atom on average, and a compound carries its elements' errors in proportion.", "The states at the Fermi level are averaged over about 0.1 eV.", "The formation energy is relative to hcp Y (ferromagnetic in r²SCAN, unlike the real metal; the moments lower that metal by about 40 meV per Y atom), fcc Pd (ferromagnetic in r²SCAN, unlike the real metal; the moments lower that metal by about 10 meV per Pd atom) and fcc Pt."], "caution": "Some of these results are doubtful; see the notes after them.", "values": {"formation_energy_eV_per_atom": -0.756, "energy_above_hull_meV_per_atom": 0, "cohesive_energy_eV_per_atom": 5.91, "band_gap_eV": 0.0, "states_at_fermi_level_per_eV_per_atom": 0.57, "unenhanced_sommerfeld_coefficient_mJ_per_K2_per_mol_of_atoms": 1.33, "density_g_per_cm3": 15.49, "volume_Å3_per_atom": 17.43, "magnetic_order": "none", "formation_energy_with_spin_orbit_eV_per_atom": -0.739, "band_gap_with_spin_orbit_eV": 0.0, "states_at_fermi_level_with_spin_orbit_per_eV_per_atom": 0.52, "dimensions_of_bonding": 3, "is_polar": false, "nearest_neighbours_Å": {"Pt–Pt": 2.64, "Pd–Pt": 3.1, "Y–Pt": 3.1}, "neighbours": {"Y": "12 Pt at 3.10 Å and 4 Pd at 3.24 Å", "Pd": "12 Pt at 3.10 Å and 4 Y at 3.24 Å", "Pt": "6 Pt (3 at 2.64 and 3 at 2.65 Å), 3 Pd at 3.10 Å and 3 Y at 3.10 Å [icosahedron]"}, "lowest_mixture_of_other_formulas": [{"formula": "YPt5", "space_group": "P6/mmm", "share_of_atoms": 0.429, "formation_energy_eV_per_atom": -0.741, "structure_is_by_analogy": true}, {"formula": "YPt3", "space_group": "Pm-3m", "share_of_atoms": 0.381, "formation_energy_eV_per_atom": -1.057, "structure_is_from": "the Materials Project"}, {"formula": "Pd7Pt", "space_group": "Fm-3m", "share_of_atoms": 0.191, "formation_energy_eV_per_atom": -0.015, "structure_is_from": "Alexandria"}], "energy_above_that_mixture_meV_per_atom": -33}, "structure": {"cell": {"a": 7.479}, "sites": [["Y", "4a", 0, 0, 0], ["Pd", "4c", 0.25, 0.25, 0.25], ["Pt", "16e", 0.6246, 0.6246, 0.6246]], "relaxed_in": "r²SCAN", "before_relaxation": {"source": "a calculated one from the Open Quantum Materials Database", "space_group": "F-43m", "cell": {"a": 7.539}, "sites": [["Y", "4a", 0, 0, 0], ["Pd", "4c", 0.25, 0.25, 0.25], ["Pt", "16e", 0.6246, 0.6246, 0.6246]]}}, "notes_on_the_results": {"notes": ["Learned potentials relaxed some other structures of this formula and put them higher, and DFT didn't calculate them, so one may still be lower. The nearest is in space group P-6m2, and is estimated to lie about 45 meV per atom higher.", "The relaxed crystal is itself among the listed phases, one from OQMD.", "No lower state came from starting with parallel spins."]}, "run_times": {"relaxation_and_ground_state": ["The learned potential PET-MAD, first guess at the structure, which DFT may not use (6 atoms): 11 s on 4 vCPUs (AMD EPYC).", "Our DFT code, r²SCAN single point, 5 runs (6 atoms): from 7 s (7×7×7 k-mesh, light settings) to 11 s (1,024 k-points) on 4 vCPUs (AMD EPYC), summing to 46 s.", "Our DFT code, r²SCAN relaxation (6 atoms, 7×7×7 k-mesh, 4 steps): 11 s on 4 vCPUs (AMD EPYC).", "Our DFT code, r²SCAN single point with band energies (6 atoms, 432 k-points, bands at 83 k-points): 21 s on 4 vCPUs (AMD EPYC).", "Our DFT code, r²SCAN single point with density of states (6 atoms, 6×6×6 k-mesh, 12×12×12 k-mesh for the density of states): 11 s on 4 vCPUs (AMD EPYC).", "Our DFT code, r²SCAN+SOC single point with density of states (6 atoms, 6×6×6 k-mesh, 12×12×12 k-mesh for the density of states): 11 s on 16 vCPUs (AMD EPYC).", "Together these used 9.6 vCPU-minutes."]}}